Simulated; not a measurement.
{"formula": "Sr3Ga2P4", "space_group": "C2/c", "property": "phonon spectrum", "method": {"name": "harmonic phonons by finite displacements in r²SCAN", "program": "The DFT code for the forces and phonopy 4.13 for the interpolation, with our own scripts for the force constants and sums", "known_error": "In our tests of r²SCAN on insulators without moments, the highest optical frequency at Γ, without any longitudinal shift, was typically 1.3% from the measured one (91 crystals) and the entropy at 298 K 1.2% (62), with nine in ten within about 6 and 4%, but one soft polar mode was 30% too low."}, "notes": ["The force constants are from frozen waves at 6 distinct wavevectors, on a superlattice that is at least 13 Å across.", "The LO–TO splitting is from Born charges and ε∞ found by perturbation theory with r²SCAN.", "The optical frequencies at Γ are without the shift of the longitudinal modes.", "The sums over the modes are given whether or not the crystal survives to each temperature, and leave out anharmonicity and thermal expansion.", "An instability between the calculated wavevectors could be missed, as could a weak one to a uniform strain.", "The Debye temperature is that of a Debye spectrum with the same mean frequency, and can lie far from the usual one, which rests on the sound waves.", "The dispersion's lines are in the reciprocal axes of the conventional cell, and run from Γ up to the wave that doubles the primitive cell. A point with * is interpolated, which is least sure for the lowest branches, and can make a real mode imaginary. At ζ = 0 the longitudinal modes have their shift for that direction.", "Wavevectors q are in the reciprocal axes of the conventional cell.", "The remaining notes are on the crystal's structure and ground state.", "The gap in r²SCAN is typically 20 to 30% too narrow, by our tests."], "caution": "The crystal's structure or ground state is in some doubt; see the notes after the results.", "values": {"has_imaginary_modes": false, "highest_frequency_cm-1": 358, "optical_frequencies_at_gamma_cm-1": [59, 71, 74, 79, 83, 89, 93, 97, 102, 103, 105, 107, 112, 113, 124, 124, 124, 125, 131, 135, 142, 149, 152, 154, 161, 168, 169, 176, 182, 184, 199, 234, 235, 236, 237, 255, 258, 261, 265, 276, 276, 282, 292, 293, 306, 312, 312, 326, 331, 344, 348], "highest_longitudinal_frequency_at_gamma_cm-1": 358, "frequencies_at_zone_boundary_cm-1": {"q = (1, 0, 0)": [49, 58, 60, 62, 74, 75, 80, 82, 83, 87, 95, 97, 102, 107, 113, 113, 118, 122, 122, 124, 125, 132, 133, 143, 144, 146, 154, 167, 169, 170, 172, 175, 185, 198, 232, 235, 238, 245, 253, 259, 265, 271, 277, 287, 293, 295, 302, 307, 317, 321, 328, 332, 344, 351], "q = (1/2, 1/2, 0)": [51, 51, 55, 62, 62, 76, 84, 89, 93, 94, 96, 101, 102, 109, 110, 111, 114, 119, 123, 124, 126, 127, 135, 136, 140, 150, 156, 159, 166, 172, 173, 173, 195, 195, 231, 232, 240, 242, 261, 263, 264, 270, 279, 285, 292, 293, 304, 306, 316, 326, 330, 332, 349, 352], "q = (1/2, 1/2, 1/2)": [54, 59, 60, 68, 72, 75, 75, 89, 92, 95, 95, 100, 104, 105, 110, 110, 114, 119, 124, 129, 133, 137, 141, 141, 142, 144, 147, 156, 164, 178, 182, 184, 193, 196, 231, 232, 240, 246, 262, 262, 266, 273, 280, 285, 290, 292, 300, 301, 305, 307, 338, 342, 348, 349], "q = (0, 0, 1/2)": [56, 56, 57, 57, 62, 62, 80, 80, 86, 86, 97, 97, 108, 108, 115, 115, 118, 118, 122, 122, 128, 128, 135, 135, 146, 146, 165, 165, 175, 175, 182, 182, 202, 202, 234, 234, 240, 240, 261, 261, 266, 266, 276, 276, 292, 292, 301, 301, 303, 303, 338, 338, 349, 349], "q = (1, 0, 1/2)": [56, 56, 70, 70, 77, 77, 86, 86, 91, 91, 95, 95, 98, 98, 110, 110, 113, 113, 122, 122, 135, 135, 138, 138, 145, 145, 166, 166, 170, 170, 180, 180, 194, 194, 235, 235, 242, 242, 264, 264, 271, 271, 282, 282, 291, 291, 303, 303, 304, 304, 341, 341, 344, 344]}, "dispersion_cm-1": {"(ζ, 0, 0)": {"ζ = 0": [0, 0, 0, 59, 71, 74, 79, 83, 89, 93, 97, 102, 103, 106, 107, 112, 113, 124, 124, 125, 125, 131, 135, 149, 152, 154, 155, 162, 168, 169, 176, 182, 184, 199, 234, 236, 237, 245, 255, 258, 265, 265, 276, 282, 292, 293, 306, 311, 312, 321, 331, 332, 344, 348], "ζ = 1/2*": [32, 36, 58, 63, 68, 72, 78, 83, 88, 91, 92, 94, 99, 109, 110, 115, 118, 119, 120, 126, 126, 133, 134, 144, 151, 154, 155, 157, 171, 172, 173, 181, 184, 199, 234, 234, 237, 245, 254, 259, 264, 273, 273, 287, 288, 295, 306, 307, 315, 321, 330, 332, 344, 349], "ζ = 1": [49, 58, 60, 62, 74, 75, 80, 82, 83, 87, 95, 97, 102, 107, 113, 113, 118, 122, 122, 124, 125, 132, 133, 143, 144, 146, 154, 167, 169, 170, 172, 175, 185, 198, 232, 235, 238, 245, 253, 259, 265, 271, 277, 287, 293, 295, 302, 307, 317, 321, 328, 332, 344, 351]}, "(0, ζ, 0)": {"ζ = 0": [0, 0, 0, 59, 71, 74, 79, 83, 89, 93, 97, 102, 103, 105, 107, 112, 114, 124, 124, 125, 125, 131, 135, 142, 149, 154, 158, 161, 168, 169, 176, 182, 184, 200, 235, 236, 237, 237, 258, 261, 265, 273, 276, 282, 292, 293, 299, 306, 311, 326, 329, 331, 348, 358], "ζ = 1/2*": [41, 47, 59, 60, 75, 78, 83, 86, 89, 92, 93, 101, 105, 109, 112, 113, 115, 118, 120, 124, 126, 131, 132, 136, 141, 150, 158, 162, 163, 166, 173, 175, 195, 195, 229, 235, 240, 242, 261, 262, 263, 271, 278, 288, 292, 296, 297, 311, 312, 328, 328, 333, 347, 355], "ζ = 1": [49, 58, 60, 62, 74, 75, 80, 82, 83, 87, 95, 97, 102, 107, 113, 113, 118, 122, 122, 124, 125, 132, 133, 143, 144, 146, 154, 167, 169, 170, 172, 175, 185, 198, 232, 235, 238, 245, 253, 259, 265, 271, 277, 287, 293, 295, 302, 307, 317, 321, 328, 332, 344, 351]}, "(0, 0, ζ)": {"ζ = 0": [0, 0, 0, 59, 71, 79, 83, 83, 89, 93, 97, 102, 103, 105, 107, 112, 113, 124, 124, 125, 129, 131, 135, 142, 149, 152, 154, 163, 168, 169, 176, 184, 198, 199, 234, 236, 237, 241, 255, 258, 262, 265, 276, 282, 284, 293, 297, 306, 311, 312, 331, 344, 348, 351], "ζ = 1/4*": [31, 34, 51, 65, 68, 72, 78, 83, 86, 88, 92, 100, 102, 107, 110, 114, 116, 119, 123, 124, 128, 131, 135, 142, 145, 154, 162, 165, 169, 174, 179, 180, 198, 202, 234, 235, 238, 241, 254, 263, 263, 267, 275, 281, 285, 292, 298, 303, 308, 309, 333, 342, 348, 350], "ζ = 1/2": [56, 56, 57, 57, 62, 62, 80, 80, 86, 86, 97, 97, 108, 108, 115, 115, 118, 118, 122, 122, 128, 128, 135, 135, 146, 146, 165, 165, 175, 175, 182, 182, 202, 202, 234, 234, 240, 240, 261, 261, 266, 266, 276, 276, 292, 292, 301, 301, 303, 303, 338, 338, 349, 349]}}, "density_of_states": {"bin_width_cm-1": 20, "percent_of_modes": [0, 1, 4, 8, 9, 11, 11, 6, 8, 5, 0, 5, 4, 8, 6, 6, 4, 4]}, "mean_frequency_cm-1": 181, "mean_frequency_by_element_cm-1": {"Sr": 109, "Ga": 162, "P": 246}, "debye_temperature_of_the_mean_frequency_K": 348, "widest_gap_cm-1": 26, "branch_groups": [{"branches": 34, "range_cm-1": [0, 203], "kinetic_energy_percent": {"Sr": 51, "Ga": 28, "P": 21}}, {"branches": 20, "range_cm-1": [229, 358], "kinetic_energy_percent": {"P": 84, "Ga": 13}}], "zero_point_energy_meV_per_atom": 33.7, "vibrational_free_energy_meV_per_atom": {"50 K": 33, "100 K": 29, "200 K": 11, "298 K": -18, "600 K": -149, "1000 K": -383}, "vibrational_entropy_J_per_K_mol_atoms": {"50 K": 3.5, "100 K": 11.1, "200 K": 23.8, "298 K": 32.7, "600 K": 49.4, "1000 K": 62.0}, "isochoric_heat_capacity_J_per_K_mol_atoms": {"50 K": 7.1, "100 K": 14.9, "200 K": 21.2, "298 K": 23.1, "600 K": 24.5, "1000 K": 24.8}, "isochoric_specific_heat_at_298_K_J_per_g_K": 0.395, "mean_on_site_force_constant_N_per_m": {"Sr": 72, "Ga": 132, "P": 121}, "rms_displacement_along_one_axis_at_298_K_Å": {"Sr": 0.107, "Ga": 0.09, "P": 0.092}, "rms_displacement_along_one_axis_at_0_K_Å": {"Sr": 0.046, "Ga": 0.043, "P": 0.052}, "rms_displacement_by_axis_at_298_K_Å": {"Sr": {"a": 0.101, "b": 0.095, "c": 0.123}, "Ga": {"a": 0.092, "b": 0.086, "c": 0.093}, "P": {"a": 0.091, "b": 0.084, "c": 0.101}}}, "structure": {"cell": {"a": 13.201, "b": 10.219, "c": 6.661, "beta": 90.41}, "sites": [["Sr", "4e", 0, 0.1003, 0.25], ["Sr", "8f", 0.1235, 0.3712, 0.5393], ["Ga", "8f", 0.2037, 0.1205, 0.9174], ["P", "8f", 0.1194, 0.3231, 0.0224], ["P", "8f", 0.1581, 0.0817, 0.5757]], "relaxed_in": "r²SCAN", "starting_structure": "a calculated one from the Materials Project"}, "ground_state": {"method": "r²SCAN", "program": "dft", "energy_above_hull_meV_per_atom": 0, "magnetic_order": "none"}, "notes_on_the_results": {"notes": ["The zone's boundary is listed only where a wave doubles the cell. The softest mode there has 87% of its kinetic energy on Sr, and moves the atoms mostly along c. Sr moves furthest.", "The remaining notes are on the crystal's structure and ground state.", "Learned potentials relaxed some other structures of this formula and put them higher, and DFT didn't calculate them, so one may still be lower."]}, "run_times": {"this_property": ["r²SCAN single point (18 atoms, 64 k-points): 28 s on 4 vCPUs (AMD EPYC).", "r²SCAN single point, 124 runs: from 15 s (18 atoms, 64 k-points) to 69 s (36 atoms, 32 k-points) on 16 vCPUs, summing to 75 min.", "r²SCAN DFPT permittivity and Born charges with their ground state (18 atoms, 32 k-points, further k-points of its own for the field's response): 2.0 min on 16 vCPUs (AMD EPYC).", "phonopy, phonon spectrum and thermal properties from given force constants (18 atoms): 4 s on 4 vCPUs (AMD EPYC).", "phonopy, phonon density of states from given force constants (18 atoms): 2 s on 4 vCPUs (AMD EPYC).", "phonopy, phonon dispersion from given force constants (18 atoms): 2 s on 4 vCPUs (AMD EPYC).", "Together these used 21 vCPU-hours."]}}